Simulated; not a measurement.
{"formula": "KTiI3", "space_group": "P1", "property": "electric field gradients and quadrupole couplings", "method": {"name": "r²SCAN+U+rVV10 (U = 1.4 eV on Ti)", "program": "dft", "known_error": "In our tests on 74 crystals, none a known magnet or with a U, 83 quadrupole couplings lay typically 10% from the measured ones, but small ones can be far off, and in four salts with nearly degenerate d orbitals Fe's Mössbauer splittings were mostly 1.6 to 3 times too large."}, "notes": ["The gradients are for atoms at rest. Vzz is the tensor's principal value of largest size. A coupling is the size of eQVzz/h, for the isotope's tabulated quadrupole moment Q (Stone, IAEA, INDC(NDS)-0833, 2021). A site's number counts its element's sites in the structure's order.", "Spin–orbit coupling is left out, which can move the gradients at and beside I. In our tests it moved some heavy elements' by next to nothing, and Bi's in Bi₂Se₃ by over half.", "The gradients are those of the magnetic state, whose order, uneven filling of the orbitals or slight distortion can give a site a gradient or an asymmetry that the structure's symmetry forbids. Where it makes a site's atoms differ, the largest is given. An NQR line leaves out the hyperfine field of that order, which would split it.", "The remaining notes are on the crystal's structure and ground state.", "In our tests on five chlorides and bromides, the gap in r²SCAN with a U was up to 1.5 eV too narrow.", "r²SCAN+U+rVV10 can choose the wrong magnetic order, or give one to a crystal that really has none.", "With a U, an order of the d orbitals can distort a crystal far more than it really does."], "caution": "Some of these results are doubtful; see the notes after them.", "values": {"sites": {"K1": {"Vzz_1e21_V_per_m2": 0.93, "asymmetry": 0.93, "isotope": "39K", "quadrupole_coupling_size_MHz": 1.36, "highest_NQR_line_MHz": 0.771}, "K2": {"Vzz_1e21_V_per_m2": -0.91, "asymmetry": 0.9, "isotope": "39K", "quadrupole_coupling_size_MHz": 1.33, "highest_NQR_line_MHz": 0.749}, "K3": {"Vzz_1e21_V_per_m2": 0.9, "asymmetry": 0.91, "isotope": "39K", "quadrupole_coupling_size_MHz": 1.31, "highest_NQR_line_MHz": 0.738}, "K4": {"Vzz_1e21_V_per_m2": -0.87, "asymmetry": 0.96, "isotope": "39K", "quadrupole_coupling_size_MHz": 1.27, "highest_NQR_line_MHz": 0.726}, "K5": {"Vzz_1e21_V_per_m2": -0.97, "asymmetry": 0.97, "isotope": "39K", "quadrupole_coupling_size_MHz": 1.41, "highest_NQR_line_MHz": 0.807}, "K6": {"Vzz_1e21_V_per_m2": 0.9, "asymmetry": 0.81, "isotope": "39K", "quadrupole_coupling_size_MHz": 1.32, "highest_NQR_line_MHz": 0.726}, "Ti1": {"Vzz_1e21_V_per_m2": 4.29, "asymmetry": 0.61, "isotope": "49Ti", "quadrupole_coupling_size_MHz": 25.6, "highest_NQR_line_MHz": 5.27}, "Ti2": {"Vzz_1e21_V_per_m2": 4.28, "asymmetry": 0.6, "isotope": "49Ti", "quadrupole_coupling_size_MHz": 25.5, "highest_NQR_line_MHz": 5.26}, "Ti3": {"Vzz_1e21_V_per_m2": 4.24, "asymmetry": 0.62, "isotope": "49Ti", "quadrupole_coupling_size_MHz": 25.3, "highest_NQR_line_MHz": 5.21}, "Ti4": {"Vzz_1e21_V_per_m2": 4.29, "asymmetry": 0.61, "isotope": "49Ti", "quadrupole_coupling_size_MHz": 25.6, "highest_NQR_line_MHz": 5.27}, "Ti5": {"Vzz_1e21_V_per_m2": 4.28, "asymmetry": 0.6, "isotope": "49Ti", "quadrupole_coupling_size_MHz": 25.6, "highest_NQR_line_MHz": 5.27}, "Ti6": {"Vzz_1e21_V_per_m2": 4.24, "asymmetry": 0.62, "isotope": "49Ti", "quadrupole_coupling_size_MHz": 25.3, "highest_NQR_line_MHz": 5.21}, "I1": {"Vzz_1e21_V_per_m2": -12.3, "asymmetry": 0.64, "Vzz_axis": "at 86° to its shortest bond (to Ti)", "isotope": "127I", "quadrupole_coupling_size_MHz": 204, "highest_NQR_line_MHz": 57.4}, "I2": {"Vzz_1e21_V_per_m2": -16.4, "asymmetry": 0.5, "Vzz_axis": "at 87° to its shortest bond (to Ti)", "isotope": "127I", "quadrupole_coupling_size_MHz": 273, "highest_NQR_line_MHz": 78.5}, "I3": {"Vzz_1e21_V_per_m2": -12.3, "asymmetry": 0.62, "Vzz_axis": "at 85° to its shortest bond (to Ti)", "isotope": "127I", "quadrupole_coupling_size_MHz": 205, "highest_NQR_line_MHz": 57.6}, "I4": {"Vzz_1e21_V_per_m2": -19.3, "asymmetry": 0.39, "Vzz_axis": "at 84° to its shortest bond (to Ti)", "isotope": "127I", "quadrupole_coupling_size_MHz": 322, "highest_NQR_line_MHz": 93.8}, "I5": {"Vzz_1e21_V_per_m2": -15.7, "asymmetry": 0.47, "Vzz_axis": "at 82° to its shortest bond (to Ti)", "isotope": "127I", "quadrupole_coupling_size_MHz": 261, "highest_NQR_line_MHz": 75.4}, "I6": {"Vzz_1e21_V_per_m2": -15.2, "asymmetry": 0.49, "Vzz_axis": "at 83° to its shortest bond (to Ti)", "isotope": "127I", "quadrupole_coupling_size_MHz": 253, "highest_NQR_line_MHz": 72.7}, "I7": {"Vzz_1e21_V_per_m2": -15.9, "asymmetry": 0.84, "Vzz_axis": "at 83° to its shortest bond (to Ti)", "isotope": "127I", "quadrupole_coupling_size_MHz": 264, "highest_NQR_line_MHz": 71.6}, "I8": {"Vzz_1e21_V_per_m2": 12.9, "asymmetry": 0.9, "Vzz_axis": "at 40° to its shortest bond (to Ti)", "isotope": "127I", "quadrupole_coupling_size_MHz": 214, "highest_NQR_line_MHz": 57.6}, "I9": {"Vzz_1e21_V_per_m2": 12.9, "asymmetry": 0.84, "Vzz_axis": "at 41° to its shortest bond (to Ti)", "isotope": "127I", "quadrupole_coupling_size_MHz": 215, "highest_NQR_line_MHz": 58.2}, "I10": {"Vzz_1e21_V_per_m2": -12.3, "asymmetry": 0.63, "Vzz_axis": "at 85° to its shortest bond (to Ti)", "isotope": "127I", "quadrupole_coupling_size_MHz": 205, "highest_NQR_line_MHz": 57.7}, "I11": {"Vzz_1e21_V_per_m2": -12.2, "asymmetry": 0.65, "Vzz_axis": "at 86° to its shortest bond (to Ti)", "isotope": "127I", "quadrupole_coupling_size_MHz": 203, "highest_NQR_line_MHz": 56.9}, "I12": {"Vzz_1e21_V_per_m2": -16.5, "asymmetry": 0.5, "Vzz_axis": "at 87° to its shortest bond (to Ti)", "isotope": "127I", "quadrupole_coupling_size_MHz": 275, "highest_NQR_line_MHz": 78.8}, "I13": {"Vzz_1e21_V_per_m2": -16.0, "asymmetry": 0.84, "Vzz_axis": "at 83° to its shortest bond (to Ti)", "isotope": "127I", "quadrupole_coupling_size_MHz": 266, "highest_NQR_line_MHz": 72.4}, "I14": {"Vzz_1e21_V_per_m2": 12.9, "asymmetry": 0.85, "Vzz_axis": "at 41° to its shortest bond (to Ti)", "isotope": "127I", "quadrupole_coupling_size_MHz": 215, "highest_NQR_line_MHz": 58.3}, "I15": {"Vzz_1e21_V_per_m2": 12.8, "asymmetry": 0.89, "Vzz_axis": "at 40° to its shortest bond (to Ti)", "isotope": "127I", "quadrupole_coupling_size_MHz": 214, "highest_NQR_line_MHz": 57.5}, "I16": {"Vzz_1e21_V_per_m2": -15.7, "asymmetry": 0.47, "Vzz_axis": "at 82° to its shortest bond (to Ti)", "isotope": "127I", "quadrupole_coupling_size_MHz": 262, "highest_NQR_line_MHz": 75.6}, "I17": {"Vzz_1e21_V_per_m2": -19.3, "asymmetry": 0.39, "Vzz_axis": "at 84° to its shortest bond (to Ti)", "isotope": "127I", "quadrupole_coupling_size_MHz": 321, "highest_NQR_line_MHz": 93.5}, "I18": {"Vzz_1e21_V_per_m2": -15.3, "asymmetry": 0.48, "Vzz_axis": "at 83° to its shortest bond (to Ti)", "isotope": "127I", "quadrupole_coupling_size_MHz": 254, "highest_NQR_line_MHz": 73.2}}}, "structure": {"cell": {"a": 7.046, "b": 13.703, "c": 13.733, "alpha": 119.87, "beta": 90.01, "gamma": 90}, "sites": [["K", "1a", 0, 0, 0], ["K", "1a", 0.0003, 0.6737, 0.3709], ["K", "1a", 0.0042, 0.3003, 0.6766], ["K", "1a", 0.4978, 0.3113, 0.9915], ["K", "1a", 0.503, 0.6792, 0.6873], ["K", "1a", 0.5028, 0.9848, 0.3679], ["Ti", "1a", 0.0833, 0.3237, 0.3482], ["Ti", "1a", 0.0951, 0.6593, 0.0162], ["Ti", "1a", 0.313, 0.9904, 0.6818], ["Ti", "1a", 0.585, 0.6597, 0.0172], ["Ti", "1a", 0.5934, 0.3244, 0.3481], ["Ti", "1a", 0.8129, 0.9912, 0.6825], ["I", "1a", 0.0635, 0.8174, 0.6787], ["I", "1a", 0.0642, 0.1604, 0.8555], ["I", "1a", 0.0638, 0.9973, 0.5139], ["I", "1a", 0.337, 0.5161, 0.4155], ["I", "1a", 0.3379, 0.2022, 0.1565], ["I", "1a", 0.3382, 0.259, 0.4742], ["I", "1a", 0.3389, 0.5935, 0.1479], ["I", "1a", 0.339, 0.8571, 0.0849], ["I", "1a", 0.3401, 0.5263, 0.8206], ["I", "1a", 0.5632, 0.9845, 0.8503], ["I", "1a", 0.5637, 0.1643, 0.6851], ["I", "1a", 0.5646, 0.8214, 0.5085], ["I", "1a", 0.8369, 0.1269, 0.2818], ["I", "1a", 0.8382, 0.3888, 0.2159], ["I", "1a", 0.8376, 0.4523, 0.5456], ["I", "1a", 0.839, 0.4674, 0.9479], ["I", "1a", 0.8387, 0.7259, 0.8915], ["I", "1a", 0.8404, 0.7854, 0.2072]], "relaxed_in": "r²SCAN+U+rVV10 (U = 1.4 eV on Ti)", "starting_structure": "a calculated one from the Materials Cloud three-dimensional crystals database, as copied in the data set Massive Atomic Diversity"}, "ground_state": {"method": "r²SCAN+U+rVV10", "program": "dft", "energy_above_hull_meV_per_atom": 23, "magnetic_order": "ferrimagnetic"}, "notes_on_the_results": {"notes": ["By Löwdin's projections, I12's p orbital along the axis of Vzz holds 1.93 electrons, and the two across it 1.81 each on average; I17's p orbital along the axis of Vzz holds 1.94 electrons, and the two across it 1.81 each on average; I4's p orbital along the axis of Vzz holds 1.94 electrons, and the two across it 1.81 each on average. These counts move charge from anions to cations, so they compare only between sites with like neighbours, and to about 0.03 electron. In our tests an imbalance of under 0.2 electron followed the gradient poorly.", "Where the asymmetry is near 1, Vzz's sign and axis say little.", "The remaining notes are on the crystal's structure and ground state.", "The crystal's relaxation moved far from the starting structure.", "The crystal's relaxation began in space group P6_3/m with 30 atoms in the primitive cell, and didn't keep that symmetry.", "Its opposed Ti moments are equal, as in an antiferromagnet, and it counts as ferrimagnetic only because no symmetry relates their sites.", "The electrons with a U may settle in several states, and this is the lowest that a search found in this cell."]}, "run_times": {"this_property": ["r²SCAN+U+rVV10 single point with electric field gradients (30 atoms, 48 k-points, spin-polarised): 14 min on 16 vCPUs (Intel Xeon).", "r²SCAN+U+rVV10 single point (30 atoms, 48 k-points, spin-polarised): 10 min on 16 vCPUs (AMD EPYC).", "Together these used 6.3 vCPU-hours."]}}